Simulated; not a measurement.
{"formula": "AgCuGa2Te2Se2", "space_group": "C2", "property": "point defect", "of": {"defect": "Ga vacancy", "site": ["Ga", "2b", 0, 0.2717, 0.5]}, "method": {"name": "HSE06 supercell at one k-point, with the atoms held where r²SCAN+rVV10 left them after a search in PBEsol, and corrected for its size", "program": "VASP 6.6.1, with our DFT code for the band gap and the permittivities, and pydefect 0.10.1 for the correction", "known_error": "This sort of defect wasn't checked systematically, but donors' levels deeper than 0.1 eV were 0.3 eV from measured ones on average, and anion vacancies' 0.5 eV."}, "notes": ["Charges from +1 to −3 were calculated, in a supercell of 48 atoms whose images lie 11.1 Å apart. There, at one mean-value k-point, away from Γ, VASP relaxed 17 defect structures with PBEsol, and then, with r²SCAN+rVV10, the best at each charge that the defect held. A relaxation stops, often at its first step in the second functional, once it is predicted to gain under 4 meV more in the first or 8 meV in the second, and that gain is counted. One that runs out of steps may have up to 50 meV left. The size correction (after Kumagai and Oba) uses a static permittivity of 12.0 to 12.6 by axis. Of two sites it is on the one that is lowest at a charge of −3, by 0.08 eV in PBEsol. Its other charges were started only there, and on another site its levels may differ.", "The remaining notes are on the crystal's structure and ground state.", "r²SCAN+rVV10 puts Cu's and Ag's filled d levels too high, so such a compound's gap is typically 0.6 to 1.1 eV too narrow, and can close.", "With spin–orbit coupling a gap in r²SCAN+rVV10 is usually too narrow, so it needn't be nearer the real one than the gap without."], "caution": "Some of these results are doubtful; see the notes after them.", "structure": {"cell": {"a": 8.38, "b": 11.56, "c": 5.911, "beta": 134.21}, "sites": [["Ag", "2a", 0, 0, 0], ["Cu", "2b", 0, 0.7792, 0.5], ["Ga", "2a", 0, 0.5096, 0], ["Ga", "2b", 0, 0.2717, 0.5], ["Te", "4c", 0.2378, 0.6477, 0.9853], ["Se", "4c", 0.2315, 0.3855, 0.466]], "relaxed_in": "r²SCAN+rVV10", "starting_structure": "a calculated one from the Materials Project"}, "values": {"host_band_gap_eV": 1.19}, "ground_state": {"method": "r²SCAN+rVV10", "program": "our DFT code", "energy_above_hull_meV_per_atom": 34, "magnetic_order": "none"}, "notes_on_the_results": {"notes": ["VASP then ran HSE06 on three of the defect's structures and on the perfect cell, with the atoms held. Those are the states that were stable in r²SCAN or might become so, and the hybrid hasn't tested any other charge. The valence-band top is the perfect cell's highest level, moved by r²SCAN's step from its k-point to the true top, and the gap of 1.2 eV is HSE06's by our DFT code. These values leave out spin–orbit coupling, which narrows the ground state's gap by 0.12 eV.", "A carrier is widely spread in the hybrid. In so small a cell its exchange with itself and the size correction then make its level too deep, so that isn't settled. In our tests such acceptors came out 0.15 to 0.35 eV deeper than measured.", "As the Fermi level rises through the gap, the defect's charge goes from 0 to −1, then −2, then −3. (0/−1) is shallow: no deeper state of its hole was found, and a hydrogen-like model with a calculated band mass of 0.51 free-electron masses binds it by roughly 0.045 eV. (−1/−2) isn't settled, and came out 0.41 eV above the valence-band top and 0.79 eV below the conduction-band bottom. (−2/−3) lies 1.00 eV above the valence-band top and 0.20 eV below the conduction-band bottom. No positive state was found to be stable in the gap.", "Counting from the valence-band top, the study from r²SCAN+rVV10's energies, in the same gap, has (0/−1) not settled; (−1/−2) not settled; (−2/−3) at 0.70 eV. Not all of that study's levels are settled.", "At a charge of −3, its 2 nearest Se (at first 2.47 Å away) move about 0.05 Å inwards, and its 2 nearest Te (at first 2.61 Å away) move about 0.3 Å inwards. At a charge of −2, with one unpaired electron and 47% of the atoms' spin on two Te, its 2 nearest Se (at first 2.47 Å away) move about 0.05 Å inwards, and its 2 nearest Te (at first 2.61 Å away) move about 0.3 Å inwards. At a charge of −1, its 2 nearest Se (at first 2.47 Å away) move about 0.1 Å inwards, and its 2 nearest Te (at first 2.61 Å away) move about 0.35 Å inwards.", "At a charge of −1 and −2 a carrier has a wide orbital, which in so small a cell gains up to 0.11 eV too much by exchange with itself, so it may be bound that much less.", "At a charge of −1 or above, the vacancy's holes can bond the anions around it in many ways. So further starting structures brought those anions together, or moved one towards the empty site. The most promising new structures, if any, were also relaxed in r²SCAN+rVV10, and count where it finds them clearly lower. A still lower one isn't ruled out. That near the conduction-band bottom, and at so high a charge, (−2/−3) may not lie in the gap at all, given the error of the correction for the cell's size."]}, "run_times": {"this_property": ["Our DFT code, r²SCAN single point, 2 runs (8 atoms): 11 s (48 k-points) and 45 s (200 k-points) on 4 vCPUs (Intel Xeon).", "Our DFT code, r²SCAN single point with band energies, 3 runs (8 atoms): from 13 s (112 k-points, bands at 4 k-points) to 39 s (120 k-points, bands at 180 k-points) on 4 vCPUs, summing to 75 s.", "Our DFT code, HSE06 single point with band energies (8 atoms, 75 k-points, bands at 2 k-points): 1.9 min on 16 vCPUs (Intel Xeon 6975P-C).", "Our DFT code, r²SCAN DFPT Γ-point phonons, permittivity and Born charges with their ground state (8 atoms, 200 k-points, further k-points of its own for the field's response): 2.9 min on 16 vCPUs (AMD EPYC).", "pydefect, finite-size charge corrections, 22 runs: 1 to 3 s each on 4 vCPUs, summing to 37 s.", "Its runs, timed or not, include those on the perfect crystal, and the semilocal search for the defect's structures."]}}